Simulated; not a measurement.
{"formula": "Dy2SnS5", "space_group": "Pbam", "property": "band gap under pressure", "method": {"name": "r²SCAN, from cells of slightly less and more volume with the shape and atoms relaxed, at 0 K", "program": "our DFT code", "known_error": "In our tests of r²SCAN on nine mostly stiff crystals without moments, the gap's dE/d ln V was on average 1.0 eV from the measured one and its dE/dP 7 meV per GPa, though a soft crystal's error per GPa can be many times that; none of those tests used our PAW files with 4f in the core."}, "notes": ["With 4f held in the core, the band edges are those of the other electrons, and the real crystal may have a 4f level between them.", "The slopes leave out spin–orbit coupling, which can change them.", "The remaining notes are on the crystal's structure and ground state.", "Dy is calculated as trivalent, with its 4f electrons held in the core, so their moment and levels are left out. Its PAW file is pslibrary's, regenerated with an added f projector that was set by agreement with VASP.", "The ground state's values with spin–orbit coupling are our DFT code's without it, plus the changes that VASP finds in r²SCAN, since our DFT code can't add it with our PAW files that hold 4f electrons in the core."], "caution": "Some of these results are doubtful; see the notes after them.", "structure": {"cell": {"a": 7.737, "b": 11.321, "c": 3.794}, "sites": [["Dy", "4g", 0.0257, 0.3267, 0], ["Sn", "2b", 0, 0, 0.5], ["S", "2d", 0, 0.5, 0.5], ["S", "4g", 0.1681, 0.0978, 0], ["S", "4h", 0.1778, 0.806, 0.5]], "relaxed_in": "r²SCAN", "starting_structure": "a calculated one from the Materials Project"}, "values": {"gap_slope_with_pressure_meV_per_GPa": 10.8, "gap_slope_with_log_volume_eV": -0.92, "least_direct_gap_slope_with_log_volume_eV": -1.21, "hydrostatic_bulk_modulus_GPa": 85.0}, "ground_state": {"method": "r²SCAN", "program": "our DFT code", "energy_above_hull_meV_per_atom": 17, "band_gap_eV": 0.51, "band_gap_with_spin_orbit_eV": 0.51, "magnetic_order_without_4f_moments": "none"}, "notes_on_the_results": {"notes": ["With 2% less and more volume (steps of 0.02 in ln V), and the shape and atoms relaxed, the pressure changes by +1.79 and −1.61 GPa, which is a bulk modulus of 85.0 GPa. Each 1% of volume changes a by 0.45%, b by 0.27% and c by 0.28%.", "The r²SCAN gap changes by +16 meV when squeezed and by −21 meV when stretched, so dE/d ln V is −0.92 eV and dE/dP is 10.8 meV per GPa.", "The least direct gap changes by +22 meV when squeezed and by −26 meV when stretched, so its dE/d ln V is −1.21 eV and its dE/dP is 14.3 meV per GPa.", "A slope of under 1 eV in the volume is within the method's error, so even its sign is unsure.", "The remaining notes are on the crystal's structure and ground state.", "At its size, the gap in r²SCAN is typically 20 to 40% too narrow, by our tests, and can be under half the real one."]}, "run_times": {"this_property": ["Our DFT code, r²SCAN relaxation in a fixed cell, 8 runs (16 atoms, 120 k-points): from 12 s (2 steps) to 22 s (4 steps) on 16 vCPUs (AMD EPYC), summing to 2.1 min.", "Our DFT code, r²SCAN single point with band energies, 3 runs (16 atoms, 72 k-points, bands at 40 k-points): 11 to 13 s each on 16 vCPUs (AMD EPYC), summing to 36 s.", "Together these used 44 vCPU-minutes."]}}